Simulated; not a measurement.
{"formula": "TiNi2Cu", "space_group": "Pmmn", "property": "optical response and colour of a metal", "method": {"name": "r²SCAN", "program": "dft", "known_error": "In our tests on 21 metals, its reflectance near 633 nm missed the measured one by 4 percentage points in the median, but by 19 to 28 in copper, TiN and AuAl₂, and in an earlier test by 38 in VN."}, "notes": ["The spectrum is that of independent particles, without local fields or spin–orbit coupling. The free electrons' damping isn't calculated, but taken as 0.1 eV. The transitions between bands are smeared by 0.1 eV, and their lifetimes, which would smooth peaks and dips, are left out.", "A reflectance is a flat surface's at normal incidence, and the colour is that of its mirror reflection in daylight. They and ε are means over polarisations. The film is free-standing and has that mean ε, and the sunlight is AM1.5G. The sphere is far smaller than the wavelength, and a value for a range is a mean over photon energy. The dip is the lowest clear local minimum from 390 to 750 nm, and its place is only rough.", "r²SCAN puts the filled d bands of Cu too high, so any transitions from them begin too low, in a true metal by some tenths of an eV.", "The lowest plasmon is taken as the first energy at which ε₁ rises through zero with an ε₂ under 2, or under 5 if that zero is sharp. The strongest peak of energy loss can lie far higher. Over 8 eV ε₁ often grazes zero, so the plasmon can be many eV wide, and another zero could have counted. Its energy hasn't been tested against measurement.", "The remaining notes are on the crystal's structure and ground state.", "A real form can lie above another if it is made at high pressure or temperature. DFT can also misrank two forms, as r²SCAN puts rutile above anatase, and hcp Co above bcc."], "structure": {"origin_choice": 2, "cell": {"a": 4.19, "b": 5.14, "c": 4.382}, "sites": [["Ti", "2a", 0.25, 0.25, 0.1694], ["Ni", "4e", 0.25, 0.0012, 0.6737], ["Cu", "2b", 0.25, 0.75, 0.1918]], "relaxed_in": "r²SCAN", "starting_structure": "a calculated one from the Materials Project"}, "values": {"unscreened_plasma_energy_of_free_electrons_eV": 4.22, "least_unscreened_plasma_energy_over_polarisations_eV": 3.13, "polarisation_of_plasmon_and_onset": "along a", "lowest_plasmon_eV": 14.02, "interband_onset_eV": null, "reflectance_percent": {"450 nm": 55, "550 nm": 58, "633 nm": 59, "650 nm": 58}, "permittivity_at_633_nm": {"ε1": 3.0, "ε2": 31}, "dip_in_reflectance": {"wavelength_nm": 470, "reflectance_percent": 54}, "interband_ε2": {"0.5 eV": 40, "0.75 eV": 35, "1 eV": 35, "1.25 eV": 34, "1.5 eV": 28, "2 eV": 30, "3 eV": 22, "5 eV": 7.5}, "colour_CIELAB": {"L*": 80, "a*": 0, "b*": 3, "C*": 3}, "sunlight_absorbed_by_an_opaque_piece_percent": 41, "daylight_through_a_10_nm_film_percent": 16, "width_of_hyperbolic_range_eV": 0.0, "absorption_of_a_small_sphere_in_water_um2_per_um3": {"400 to 700 nm": 11, "700 to 1350 nm": 4.0}, "mean_interband_ε2_from_800_to_2500_nm": 34}, "ground_state": {"method": "r²SCAN", "program": "dft", "energy_above_hull_meV_per_atom": 23, "magnetic_order": "none"}, "notes_on_the_results": {"notes": ["The free electrons' plasma energy is 4.22 eV (4.9 along a, 4.5 along b and 3.1 along c). The plasmon is given for light polarised along a, where the crystal conducts best. That polarisation's ε₁ first rises through zero at 1.52 eV, but with an ε₂ of 23 that is too damped to count as a plasmon. The lowest zero that is sharp, or has little loss, is the plasmon at 14.02 eV.", "Up to 8 eV, the mean ε₂ of the transitions between bands has a local peak of 42 at 0.6 eV. For light polarised along a, the ε₂ of the transitions between bands is already over 1 at 0.3 eV, the lowest energy that is looked at, so no onset is given. A clear window, in which it stays under 1 just above the plasmon, is looked for only where the plasmon lies under 5 eV.", "At 633 nm, depending on the polarisation, it reflects 57% along a, 56% along b and 63% along c, a contrast of 8 points by the unrounded values.", "The absorption of a small sphere of it in water has no strong, clear peak between 0.5 and 5 eV, but rises to 67 μm² per μm³ by 5 eV. The sphere's plasmon needs ε₁ near −3.5 and a small ε₂.", "From 0.36 eV to 1.52 eV, ε₁ is negative for one polarisation and positive for another, and that is the widest of several such stretches. But to count as hyperbolic it has to be larger in size than ε₂ in both, and no such range is 0.05 eV wide. Within that stretch it comes nearest at 0.47 eV, where ε is −59 + 66i along a, −34 + 37i along b and 19 + 61i along c.", "The remaining notes are on the crystal's structure and ground state.", "Another structure of this formula, one from the Materials Project in space group I4/mmm, lies 14 meV per atom below the crystal."]}, "run_times": {"this_property": ["r²SCAN single point with independent-particle optics (8 atoms, 588 k-points, 62 empty bands): 15 min on 4 vCPUs (AMD EPYC)."]}}